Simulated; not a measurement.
{"formula": "Lu2S3", "space_group": "Pnma", "property": "band gap", "method": {"name": "HSE06, without phonons or spin–orbit coupling, but for the values that name the coupling", "program": "dft", "known_error": "In our tests on 150 semiconductors to which it gave 1 to 4 eV, HSE06 missed the measured gap by 0.3 eV on average, and was up to about 1 eV too narrow in ionic ones."}, "notes": ["The remaining notes are on the crystal's structure and ground state.", "A real form can lie above another if it is made at high pressure or temperature. DFT can also misrank two forms, as r²SCAN puts rutile above anatase, and hcp Co above bcc."], "values": {"band_gap_eV": 1.48, "gap_type": "direct", "valence_top_at": "Γ", "conduction_bottom_at": "Γ", "least_direct_gap_eV": 1.48, "band_gap_with_spin_orbit_eV": 1.47}, "measured": ["Measured on Lu2S3 (corundum, R-3c): band gap 3.18 eV."], "structure": {"cell": {"a": 10.401, "b": 3.768, "c": 10.366}, "sites": [["Lu", "4c", 0.0111, 0.25, 0.187], ["Lu", "4c", 0.1916, 0.25, 0.5038], ["S", "4c", 0.118, 0.25, 0.9441], ["S", "4c", 0.2743, 0.25, 0.1923], ["S", "4c", 0.4537, 0.25, 0.8728]], "relaxed_in": "r²SCAN", "starting_structure": "a calculated one from the Materials Project"}, "ground_state": {"method": "r²SCAN", "program": "dft", "energy_above_hull_meV_per_atom": 56, "band_gap_eV": 1.0, "magnetic_order": "none"}, "notes_on_the_results": {"notes": ["The gap with spin–orbit coupling is HSE06's, less the 0.01 eV that the coupling takes from the gap in r²SCAN on this structure.", "The remaining notes are on the crystal's structure and ground state.", "The crystal lies 56 meV per atom above another structure of this formula, one built by analogy with a form of Sc₂S₃, in space group Fddd."]}, "run_times": {"this_property": ["HSE06 single point with band energies (20 atoms, 63 k-points, bands at 3 k-points): 46 s on 32 vCPUs (AMD EPYC).", "r²SCAN+SOC single point with band energies (20 atoms, 24 k-points, with a search for the band edges over many further k-points): 28 s on 16 vCPUs (AMD EPYC).", "Together these used 32 vCPU-minutes.", "Of these, the runs added for a study of the band edges with spin–orbit coupling (methods run: r²SCAN+SOC) used 7.5 vCPU-minutes.", "A calculation may also rest on runs that weren't added for it."]}}